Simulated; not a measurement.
{"formula": "Sr5BiNi2O10", "space_group": "I4/mmm", "property": "orbital make-up of the electronic states", "method": {"name": "r²SCAN+U (U = 2.4 eV on Ni), with Löwdin's projections of the states", "program": "our DFT code", "known_error": "In our tests on eleven compounds of Cr to Ni, VASP's U, which acts on other orbitals than our DFT code's, gave the d states 1 to 9 points more of the valence edge, in one made the lowest empty state another band's, and moved the d states' centre up by up to 0.4 eV and the anion's p down by up to 0.6 in the five where those were compared, while another choice of orbitals often changes a share by 10 to 60% of itself."}, "notes": ["Our DFT code projects the states on free atoms' orbitals, made orthogonal by Löwdin's method, and our own script averages over energy, so counts and shares are approximate.", "A shell's centre is the mean energy of the middle 80% of its filled states, over all its element's atoms, and its marks are the means around their 10% and 90% points. Its count includes its share of the bonds, so a formally empty shell has one too.", "What a shell has below the lowest energy that is counted, as in the 2s bands of N, O and F, is left out, so its count can be short.", "Energies are from the Fermi level, and states are counted down to −12 eV, or −17 for Bi 6s. A shell may have gaps between its marks, so its centre is a mean and needn't be a level. Weight in a distant band can pull a mark far out, and the centre too.", "The U lowers the filled states of the shell that it acts on and raises the empty ones, so these figures depend on its size.", "Densities of states are of both spins, and are converged to about 5%, except beside narrow peaks and in dips. Those at the Fermi level are averaged over about 0.1 eV, so beside a steep edge they take in its tail.", "The rest of the states lies in shells that aren't named, such as most elements' outer s, or in no orbital, as between the atoms. Most metals' empty p shells aren't projected on, so their neighbours' counts and shares take in part of that weight.", "The empty d shell of Sr is projected on for the shares, and not for the counts.", "The d shell of Sr is wide enough to take in part of the neighbours' states, so its weight at the Fermi level can be too high.", "These states are calculated without spin–orbit coupling, which would split Bi 6p.", "The remaining notes are on the crystal's structure and ground state.", "r²SCAN+U can choose the wrong magnetic order, or give one to a crystal that really has none."], "caution": "The crystal's structure or ground state is in some doubt; see the notes after the results.", "values": {"filled_shells": {"Bi 6s": {"electrons_per_atom": 1.7, "centre_eV": -9.6, "lower_mark_eV": -10.3, "upper_mark_eV": -3.5}, "Bi 6p": {"electrons_per_atom": 1.5, "centre_eV": -3.57, "lower_mark_eV": -4.6, "upper_mark_eV": -2.3}, "Ni 3d": {"electrons_per_atom": 8.0, "centre_eV": -3.69, "lower_mark_eV": -5.3, "upper_mark_eV": -0.9}, "O 2p": {"electrons_per_atom": 5.1, "centre_eV": -2.16, "lower_mark_eV": -4.7, "upper_mark_eV": -0.7}}, "states_at_the_fermi_level_per_eV_per_atom": 0.15, "mean_states_per_eV_per_atom_in_ranges_from_the_fermi_level": {"−1.5 to 0 eV": 0.84, "−0.3 to 0 eV": 0.21, "0 to 0.3 eV": 0.12, "0 to 1.5 eV": 0.082}, "shares_at_the_fermi_level_percent": {"O 2p": 77, "Ni 3d": 12, "Bi 6s": 4, "Sr 4d": 2, "Bi 6p": 1, "the rest": 4}, "states_at_the_fermi_level_per_eV_per_atom_of_its_element": {"Sr 4d": 0.009, "Bi 6s": 0.11, "Bi 6p": 0.032, "Ni 3d": 0.16, "O 2p": 0.2}}, "structure": {"cell": {"a": 5.312, "c": 17.667}, "sites": [["Sr", "2a", 0, 0, 0], ["Sr", "8g", 0, 0.5, 0.151], ["Bi", "2b", 0, 0, 0.5], ["Ni", "4e", 0, 0, 0.2463], ["O", "4c", 0, 0.5, 0], ["O", "4e", 0, 0, 0.1353], ["O", "4e", 0, 0, 0.3751], ["O", "8f", 0.25, 0.25, 0.25]], "relaxed_in": "r²SCAN+U (U = 2.4 eV on Ni)", "starting_structure": "a calculated one from the Materials Project"}, "ground_state": {"method": "r²SCAN+U", "program": "our DFT code", "energy_above_hull_meV_per_atom": 67, "magnetic_order": "ferromagnetic"}, "notes_on_the_results": {"notes": ["Within 1.5 eV of the Fermi level the density of states, per eV and atom and averaged over about 0.1 eV, is highest (1.65) at −1.35 eV. It stays above half of that from −2.03 to −0.93 eV. Within 1.5 eV of the Fermi level it is lowest (0.012) at +1.25 eV.", "The remaining notes are on the crystal's structure and ground state.", "The electrons with a U may settle in several states, and this is the lowest that a search found in this cell.", "The crystal comes out as a metal with its U, which suits insulators: a U favours moments, and an order of charges or orbitals that would open a gap can be missed."]}, "run_times": {"this_property": ["Our DFT code, r²SCAN+U single point with density of states, 2 runs (18 atoms, 7×7×7 k-mesh, 13×13×13 k-mesh for the density of states, spin-polarised): 69 to 76 s each on 16 vCPUs (AMD EPYC).", "Of these, the runs added for the analysis of the shells (methods run: r²SCAN+U) used 20 vCPU-minutes.", "Of these, the runs added for the analysis of the Fermi level (methods run: r²SCAN+U) used 18 vCPU-minutes.", "A calculation may also rest on runs that weren't added for it."]}}